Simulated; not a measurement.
{"material": "amorphous Ge₃₄Si₃₀Te₃₆", "family": "selector and phase-change alloys", "design": {"base": "Si", "second": "Te", "second_percent": 36, "third": "Ge", "third_percent": 34, "fourth": null, "fourth_percent": 0}, "nominal_atomic_percent": {"Ge": 34.0, "Si": 30.0, "Te": 36.0}, "method": "A learned potential (a NEP) cooled 6 melts of about 100 atoms (starting temperature 1200 K) at 0.7 K/ps, under 0.3 GPa, and another, PET-MAD, annealed them. r²SCAN+rVV10 then relaxed each glass's atoms and volume at 0 K. The melts were cooled under a load, which was chosen to bring six trial glasses near their measured densities. So fast a quench leaves more disorder than a real glass has, and the composition may really crystallise or unmix. VASP then calculated the cells in r²SCAN+rVV10 at one k-point, without spin. A cell counts as relaxed if no force is over 0.15 eV/Å. A learned potential proposes how the ions follow a strain or a field, and directions in which it slides are pinned. That can leave one cell's modulus a fifth too high. The moduli are Voigt's averages, an upper bound. Neighbours are counted within 0.4 Å of the sum of their covalent radii but not across four-membered rings, and their means are over the atoms. The mean bond length averages each kind of bond's median. The formation energy is from the elements' crystals and molecules, whose runs had their own cutoff and k-meshes, with no correction. The electrons' responses are plain r²SCAN's. The spectrum is of independent electrons on a finer mesh, with the empty bands raised by HSE06's shift. Tauc's line is fitted where α is 100,000 to 400,000 per cm. The index is at 1550 nm, from that spectrum alone. The index leaves out the defects' absorption, below the Tauc gap or under 0.25 eV in r²SCAN. A nearly gapless cell's index can be a fifth from the others'.", "check_against_measurements": {"summary": "Against measurements on chalcogenide films and glasses, this method's mean error, and its root-mean-square error in a change, were: density 3% low and 4% (32 cases, and 1 with no value); Young's modulus 14% low and 20% (32 cases); index 7% high and 11% (18 cases); dielectric constant κ 4% high and 24% (8 cases, and 2 with no value); Tauc gap 22% low and 29% (27 cases). Over amorphous materials of all sorts, they were 1% high and 2% for 50 bond lengths, and 1% high and 13% for 53 coordination numbers. Between like materials the Tauc gap did no better than predicting no change. There were too few cases to judge dielectric constant κ. No formation energy or thermal conductivity was compared.", "properties": {"density": {"bar": "met", "least_change_taken_as_resolved": "10%"}, "Young's modulus": {"bar": "missed, with an error in a change of 20%, against a bar of 13% and 44% for predicting no change", "least_change_taken_as_resolved": "22%"}, "refractive index": {"bar": "missed, with an error in a change of 11%, against a bar of 3.5% and 22% for predicting no change", "least_change_taken_as_resolved": "13%"}, "mean bond length": {"bar": "missed, with an error in a change of 2.7% among films, against a bar of 2% and 22% for predicting no change", "least_change_taken_as_resolved": "4%"}, "mean coordination number": {"bar": "missed, with an error in a change of 13% (15% among films), against a bar of 10% and 69% for predicting no change", "least_change_taken_as_resolved": "17%"}}, "failed": {"Tauc gap, between like materials": "an error in a change of 29%, against a bar of 9% and 24% for predicting no change"}}, "remarks": ["Tauc's line is fitted to the cells' mean r²SCAN spectrum of independent electrons, raised by that much, where α is 100,000 to 400,000 cm⁻¹."], "caution": "Some of these results are doubtful; see the notes after them.", "density_g_per_cm3": {"mean": 4.695, "standard_error": 0.018, "cells": 6}, "youngs_modulus_gpa": {"mean": 45.575, "standard_error": 1.435, "cells": 6}, "refractive_index": {"mean": 4.159, "standard_error": 0.054, "cells": 4}, "static_dielectric_constant": {"mean": 19.624, "standard_error": 0.276, "cells": 4}, "tauc_gap_ev": {"mean": 0.634, "standard_error": 0.03, "cells": 4}, "mean_coordination": {"mean": 3.287, "standard_error": 0.004, "cells": 6}, "mean_bond_length_angstrom": {"mean": 2.523, "standard_error": 0.005, "cells": 6}, "formation_energy_ev_per_atom": {"mean": 0.101, "standard_error": 0.003, "cells": 6}, "reuss_lower_bound_on_youngs_modulus_gpa": 43.846, "neighbours": {"Ge": {"Ge": {"number": 1.441, "median_distance_angstrom": 2.506}, "Si": {"number": 1.083, "median_distance_angstrom": 2.426}, "Te": {"number": 1.27, "median_distance_angstrom": 2.688}}, "Si": {"Ge": {"number": 1.228, "median_distance_angstrom": 2.426}, "Si": {"number": 1.6, "median_distance_angstrom": 2.358}, "Te": {"number": 1.172, "median_distance_angstrom": 2.539}}, "Te": {"Ge": {"number": 1.199, "median_distance_angstrom": 2.688}, "Si": {"number": 0.977, "median_distance_angstrom": 2.539}, "Te": {"number": 0.037, "median_distance_angstrom": 2.823}}}, "spectrum": {"note": "Near and below the gap it includes the defect states that so fast a quench leaves.", "photon_energy_ev": [0.1, 0.6, 1.1, 1.6, 2.1, 2.6, 3.1, 3.6], "epsilon_2": [0.0, 2.005, 5.132, 7.819, 10.271, 12.402, 14.529, 15.518]}, "notes_on_the_results": {"remarks": ["Cell 1's response to a field is kept, but is doubtful. Its gap in r²SCAN is under 0.25 eV on the spectrum's finer mesh, and defect levels often inflate such a cell's ε∞, which here is 14.0.", "Cell 2's response to a field is kept, but is doubtful. Its gap in r²SCAN is under 0.25 eV on the spectrum's finer mesh, and defect levels often inflate such a cell's ε∞, which here is 15.2.", "Cell 3's response to a field is kept, but is doubtful. Its gap in r²SCAN is under 0.25 eV on the spectrum's finer mesh, and defect levels often inflate such a cell's ε∞, which here is 13.6.", "Where a cell's gap on that mesh is over 0.25 eV, ε∞ is 14.4.", "HSE06's highest filled and lowest empty levels at Γ, which may be a defect's, lie 0.68, 0.79, 0.62, 0.78 eV apart in the cells. It puts the six levels on each side of the gap 0.31 eV further apart, on average, than r²SCAN does.", "The cells' own indices are 4.211, 4.204, 3.997, 4.245, and those cells' mean density is 4.669 g/cm³.", "These cells' mean spectrum absorbs at the index's wavelength (α is about 30,000 cm⁻¹), so that figure is the real part."]}, "run_times": ["melt and quench on a learned NEP in LAMMPS, and an anneal on PET-MAD-S 1.6, 6 runs (100 atoms): 837 to 1,105 s each on 4 vCPUs (AMD EPYC, Intel Xeon).", "r²SCAN+rVV10 relaxation in VASP, 6 runs (100 atoms): 405 to 757 s each on 16 vCPUs (AMD EPYC, Intel Xeon).", "r²SCAN response to a field in VASP, 4 runs (100 atoms): 2,141 to 5,969 s each on 16 vCPUs (AMD EPYC, Intel Xeon).", "r²SCAN+rVV10 force constants in VASP, 4 runs (100 atoms): 359 to 680 s each on 16 vCPUs (AMD EPYC, Intel Xeon).", "r²SCAN+rVV10 elastic constants in VASP, 6 runs (100 atoms): 793 to 1,011 s each on 16 vCPUs (AMD EPYC).", "HSE06 levels in VASP, 4 runs (100 atoms): 165 to 191 s each on 16 vCPUs (AMD EPYC).", "r²SCAN optical spectrum in VASP, 4 runs (100 atoms): 413 to 854 s each on 16 vCPUs (AMD EPYC)."]}